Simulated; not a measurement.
{"property": "adsorption energy", "adsorbate": "HNMe2", "adsorbate_name": "dimethylamine", "adsorbate_formula": "C2H7N", "surface": "a free monolayer of MoSe₂", "series": ["Adsorption of HNMe2 on layered materials, changing the material"], "definition": "The energy of the slab with one adsorbate, less those of the relaxed clean slab and the free adsorbate, so that a negative one means binding. It has no zero-point, thermal or spin–orbit term.", "method": "Plane-wave PAW DFT, with a dipole correction and Gaussian smearing of 0.01 eV, extrapolated to none. r²SCAN+rVV10 relaxed the slabs at a cutoff of 570 eV with a shifted 2×2 mesh. rev-vdW-DF2, RPBE-D3, HSE06-D3 and ωB97M-V are self-consistent single points on those structures, at 510 eV (570 for ωB97M-V). D3 is the dftd3 library's, with zero damping for RPBE and Becke–Johnson damping for HSE06. The free adsorbate is in a box, at Γ, relaxed from a conformer that the learned potential OrbMol chose. The DFT code's cutoffs are the middle of a smooth edge, and its single points have its search for lower electronic states. The slab's runs have no spin, and that with the adsorbate was tested for a magnetic state.", "slab": "The sheet has the bulk crystal's lattice, and one atom is held so that it can't drift. Its cell has 32 Se and 16 Mo, and one adsorbate on one side, which is 0.66 per nm².", "search": "The learned potential PET-MAD with D3 proposed poses from 80 starts and 48 further moves. DFT took a few steps in 10 trials, and went on to relax 4. The search was for the whole molecule, and didn't look for its reactions, whose products may lie much lower. Starts were put in contact, so a barrier may lie between the gas and a structure here.", "known_errors": "Against 9 measured energies of hydrocarbons, N₂ and CO on graphite or graphene, r²SCAN+rVV10 passed our check. It missed them by 0.01 eV on average (3% of their mean), and changes between like cases by 0.02 eV (7%). The other methods' errors in the energies were 6% in rev-vdW-DF2 and 6% in RPBE-D3. No other layered crystal was checked, so this case counts as unchecked. In 76 adsorptions of molecules on silicon and, less often, its oxide and nitride, mostly weak ones, the mean differences from our values corrected to CCSD(T) were 8% (0.05 eV) for r²SCAN+rVV10, 10% for rev-vdW-DF2, 12% for ωB97M-V, 15% for RPBE-D3 and 17% for HSE06-D3. In 70 random cases, two searches that were at least as thorough as this one differed by over 0.05 eV in five (by up to 1.2 eV, or about 50%), and in a sixth only one of them found a minimum with the molecule whole. So a lower structure is missed in a few per cent or more. In 25 cases, 1.3 to 2 times the area moved the energy by 0.02 eV on average (1%), and 0.19 at most. In 27 cases on nine crystalline faces, a slab half as thick again moved it by 0.01 eV on average (1%) and 0.08 at most, but on rutile TiO₂(110) the thickness moved it by up to 0.3 eV (12%).", "adsorption_energy_eV": {"r²SCAN+rVV10": -0.38, "rev-vdW-DF2": -0.36, "RPBE-D3": -0.39, "HSE06-D3": -0.48, "ωB97M-V": -0.43}, "agreement": "The 5 functionals agree on the sign. They span 0.12 eV, or 32% of r²SCAN+rVV10's value.", "in_r²SCAN+rVV10": {"geometry": {"about": "A bond here is a distance within 0.4 Å of the sum of two covalent radii, or 0.3 Å with H.", "binding": "No atom of it is within bonding distance of the surface, and it has no ordinary hydrogen bond.", "pair_that_comes_nearest_to_a_bond_ang": {"adsorbate N to surface Se": 3.24}, "height_of_its_lowest_N_over_the_outermost_Se_ang": 2.72, "largest_move_in_the_slab_but_for_H_ang": {"Mo": 0.01}, "shortest_distance_to_its_periodic_images_ang": 9.05}, "parts_of_the_energy_eV": {"straining_the_slab": 0.0, "straining_the_adsorbate": 0.0, "joining_the_two_in_those_shapes": -0.38}, "rVV10's_term_within_the_whole_eV": -0.23, "bader_charges_e": {"net_on_the_adsorbate's_atoms": 0.03}, "dipole_of_the_free_adsorbate_debye": 0.97, "shift_of_the_vacuum_level_on_adsorption_eV": -0.35, "structure": {"about": "In Å, from the slab's nearest atom, with z along the outward normal.", "cell_ang": [[13.222, 0.0, 0.0], [-6.611, 11.45, 0.0], [0.0, 0.0, 24.0]], "adsorbate": ["C -2.93 -1.59 3.25", "N -1.79 -0.87 2.72", "C -1.69 0.48 3.25", "H -2.94 -2.61 2.87", "H -2.96 -1.63 4.35", "H -3.85 -1.10 2.91", "H -0.94 -1.38 2.92", "H -0.79 0.97 2.87", "H -1.68 0.52 4.35", "H -2.55 1.06 2.91"], "nearest_atoms_of_the_slab": ["Se 0.00 0.00 0.00", "Se -1.66 -2.87 0.00", "Se -3.32 0.00 0.00", "Se -4.96 -2.86 0.00", "Se -1.66 2.86 0.00", "Se -6.61 0.00 0.00", "Se 1.65 -2.86 0.00", "Se -4.96 2.86 0.00", "Se 1.65 2.86 0.00", "Se -3.31 -5.72 0.00"]}}, "orbital_levels_from_the_vacuum_eV": {"about": "A thin slab's edges differ from a thick crystal's, and may be those of either face. An empty level within 1.2 eV of the vacuum is left out.", "r²SCAN+rVV10": {"clean_slab_over_the_whole_zone": {"highest_filled": -5.58, "lowest_empty": -4.02}, "free_adsorbate": {"highest_filled": -5.28}, "with_the_adsorbate_on_the_mesh": {"highest_filled": -5.26, "lowest_empty": -3.63, "shares_of_those_on_the_adsorbate": [0.07, 0.0]}}, "HSE06": {"clean_slab_over_the_whole_zone": {"highest_filled": -5.73, "lowest_empty": -3.82}, "free_adsorbate": {"highest_filled": -6.07}, "with_the_adsorbate_on_the_mesh": {"highest_filled": -5.45, "lowest_empty": -3.44, "shares_of_those_on_the_adsorbate": [0.01, 0.0]}}}, "runs_below": "They are those on the slab with its adsorbate, and any that ran out of memory. The references' had like inputs, and are left out with their warnings. The first steps were stopped after six on purpose, which the DFT code can call a failure.", "run_times": ["search for poses with the learned potential PET-MAD-S 1.6.0 and D3 (58 atoms): 564 s on 16 vCPUs (Intel Xeon).", "r²SCAN+rVV10 first steps from several poses in the DFT code, 3 runs (58 atoms): 712 to 1,235 s each on 8 vCPUs (AMD EPYC, Intel Xeon).", "r²SCAN+rVV10 relaxation, 4 runs (58 atoms): 78 to 1,079 s each on 8 vCPUs (AMD EPYC, Intel Xeon).", "r²SCAN+rVV10 single point, 2 runs (58 atoms): 509 to 568 s each on 16 vCPUs (AMD EPYC).", "rev-vdW-DF2 and RPBE single points (58 atoms): 104 s on 8 vCPUs (AMD EPYC).", "run in the DFT code that needed more memory, 2 runs: 636 to 1,881 s each on 8 vCPUs (AMD EPYC, Intel Xeon).", "HSE06 single point (58 atoms): 966 s on 16 vCPUs (Intel Xeon).", "ωB97M-V single point (58 atoms): 3,343 s on 16 vCPUs (AMD EPYC)."]}